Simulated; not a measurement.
{"formula": "TiTaAlC", "space_group": "P-6m2", "property": "relaxed structure and formation energy", "method": {"name": "r²SCAN", "program": "dft", "known_error": "On alloys and other crystals with few anions or none in our tests, it missed measured formation enthalpies by 0.05 eV per atom and volumes by 1.5% on average. Its competing phases and elements may have used any of our builds. Put on one zero, their energies agreed within 0.13 meV per atom in nine of ten, but about one magnetic run in fifty ended in another state."}, "notes": ["A learned potential took the relaxation's first steps, and DFT finished it. No distortion of lower symmetry was looked for, except any that an order of spins or orbitals brings, so the crystal may be unstable against one.", "The values with spin–orbit coupling rest on a further run, with no atom moved. All the others leave it out.", "The hull is built from a list of measured and predicted phases of these elements, in the same method. Most of those were relaxed by a learned potential and then loosely by DFT, which in a few left the potential's cell as it was.", "In our tests the cohesive energies of 22 transition metals missed by 0.4 eV per atom on average, and a compound carries its elements' errors in proportion.", "The states at the Fermi level are averaged over about 0.1 eV.", "A label such as Al1 counts that element's sites, in the structure's order.", "The formation energy is relative to ω-Ti (lower in r²SCAN than its usual form), bcc Ta, fcc Al and graphite."], "structure": {"cell": {"a": 3.058, "c": 13.832}, "sites": [["Ti", "2g", 0, 0, 0.337], ["Ta", "2h", "1/3", "2/3", 0.1619], ["Al", "1a", 0, 0, 0], ["Al", "1d", "1/3", "2/3", 0.5], ["C", "2i", "2/3", "1/3", 0.2546]], "relaxed_in": "r²SCAN", "before_relaxation": {"source": "a calculated one from the Open Quantum Materials Database", "space_group": "P-6m2", "cell": {"a": 3.074, "c": 13.832}, "sites": [["Ti", "2g", 0, 0, 0.3376], ["Ta", "2h", "1/3", "2/3", 0.1623], ["Al", "1a", 0, 0, 0], ["Al", "1d", "1/3", "2/3", 0.5], ["C", "2i", "2/3", "1/3", 0.2544]]}}, "values": {"formation_energy_eV_per_atom": -0.733, "energy_above_hull_meV_per_atom": 0, "cohesive_energy_eV_per_atom": 6.7, "band_gap_eV": 0.0, "states_at_fermi_level_per_eV_per_atom": 0.33, "unenhanced_sommerfeld_coefficient_mJ_per_K2_per_mol_of_atoms": 0.78, "density_g_per_cm3": 7.94, "volume_Å3_per_atom": 14.0, "magnetic_order": "none", "formation_energy_with_spin_orbit_eV_per_atom": -0.734, "band_gap_with_spin_orbit_eV": 0.0, "states_at_fermi_level_with_spin_orbit_per_eV_per_atom": 0.34, "dimensions_of_bonding": 3, "is_polar": false, "nearest_neighbours_Å": {"Ti–C": 2.1, "Ta–C": 2.18, "Ta–Al": 2.85, "Ti–Al": 2.86}, "neighbours": {"Ti": "3 C at 2.10 Å, 3 Al at 2.86 Å, 3 Ta at 3.00 Å and 6 Ti at 3.06 Å", "Ta": "3 C at 2.18 Å, 3 Al at 2.85 Å, 3 Ti at 3.00 Å and 6 Ta at 3.06 Å", "Al1": "6 Ta at 2.85 Å and 6 Al at 3.06 Å [anticuboctahedron]", "Al2": "6 Ti at 2.86 Å and 6 Al at 3.06 Å [anticuboctahedron]", "C": "3 Ti at 2.10 Å and 3 Ta at 2.18 Å [CTi₃Ta₃ octahedron]"}, "lowest_mixture_of_other_formulas": [{"formula": "Ti2Ta4Al3C3", "space_group": "C2/c", "share_of_atoms": 0.5, "formation_energy_eV_per_atom": -0.696, "structure_is_from": "OQMD"}, {"formula": "Ti4Ta2Al3C3", "space_group": "C2/c", "share_of_atoms": 0.5, "formation_energy_eV_per_atom": -0.756, "structure_is_from": "OQMD"}], "energy_above_that_mixture_meV_per_atom": -8}, "notes_on_the_results": {"notes": ["Through its 3 C, Ti shares edges with 3 Ta, and corners with 6 Ti (Ti–C–Ti 93°) and 3 Ta. Through its 3 C, Ta shares edges with 3 Ti, and corners with 3 Ti and 6 Ta (Ta–C–Ta 89°). That count leaves out Al.", "Another structure of this formula, one from OQMD in space group P6_3mc, is level with the crystal, and has nearly the same volume.", "No lower state came from starting with parallel or opposed spins."]}, "run_times": {"relaxation_and_ground_state": ["The learned potential PET-MAD, first guess at the structure, which DFT may not use (8 atoms): 18 s on 4 vCPUs (AMD EPYC).", "r²SCAN single point, 8 runs (8 atoms): from 8 s (432 k-points, light settings) to 17 s (432 k-points, spin-polarised, light settings) on 4 vCPUs (AMD EPYC), summing to 1.7 min.", "r²SCAN single point, 3 runs (16 atoms, spin-polarised, light settings): from 13 s to 20 s (both of those: 288 k-points) on 16 vCPUs, summing to 48 s.", "r²SCAN relaxation (8 atoms, 432 k-points, 5 steps): 15 s on 4 vCPUs (AMD EPYC).", "r²SCAN relaxation (8 atoms, 1,024 k-points, 5 steps): 10 s on 16 vCPUs (Intel Xeon).", "r²SCAN single point with band energies (8 atoms, 507 k-points, bands at 164 k-points): 14 s on 4 vCPUs (AMD EPYC).", "r²SCAN single point with density of states (8 atoms, 300 k-points, 2,400-point k-mesh for the density of states): 15 s on 4 vCPUs (AMD EPYC).", "r²SCAN+SOC single point with density of states (8 atoms, 300 k-points, 2,400-point k-mesh for the density of states): 20 s on 16 vCPUs (AMD EPYC).", "Together these used 32 vCPU-minutes."]}}